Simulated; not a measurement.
{"formula": "AgGaTe2", "space_group": "R3m", "property": "optical response and colour of a metal", "method": {"name": "r²SCAN+rVV10", "program": "dft", "known_error": "In our tests on 21 metals, its reflectance near 633 nm missed the measured one by 4 percentage points in the median, but by 19 to 28 in copper, TiN and AuAl₂, and in an earlier test by 38 in VN."}, "notes": ["The spectrum is that of independent particles, without local fields or spin–orbit coupling. The free electrons' damping isn't calculated, but taken as 0.1 eV. The transitions between bands are smeared by 0.1 eV, and their lifetimes, which would smooth peaks and dips, are left out.", "A reflectance is a flat surface's at normal incidence, and the colour is that of its mirror reflection in daylight. They and ε are means over polarisations. The film is free-standing and has that mean ε, and the sunlight is AM1.5G. The sphere is far smaller than the wavelength, and a value for a range is a mean over photon energy.", "r²SCAN+rVV10 puts the filled d bands of Ag too high, so any transitions from them begin too low, in a true metal by some tenths of an eV.", "The remaining notes are on the crystal's structure and ground state.", "r²SCAN+rVV10 puts Cu's and Ag's filled d levels too high, so such a compound's gap is typically 0.6 to 1.1 eV too narrow, and can close."], "caution": "Some of these results are doubtful; see the notes after them.", "values": {"unscreened_plasma_energy_of_free_electrons_eV": null, "polarisation_of_plasmon_and_onset": "none, as they are those of the mean ε", "lowest_plasmon_eV": null, "interband_onset_eV": null, "reflectance_percent": {"450 nm": 30, "550 nm": 26, "633 nm": 25, "650 nm": 25}, "permittivity_at_633_nm": {"ε1": 6.8, "ε2": 3.7}, "interband_ε2": {"0.5 eV": 8.3, "0.75 eV": 6.0, "1 eV": 5.3, "1.25 eV": 4.5, "1.5 eV": 5.7, "2 eV": 3.6, "3 eV": 6.2, "5 eV": 11}, "colour_CIELAB": {"L*": 58, "a*": 0, "b*": -7, "C*": 7}, "sunlight_absorbed_by_an_opaque_piece_percent": 71, "daylight_through_a_10_nm_film_percent": 64, "width_of_hyperbolic_range_eV": 0.09, "absorption_of_a_small_sphere_in_water_um2_per_um3": {"400 to 700 nm": 6.4, "700 to 1350 nm": 5.8}, "mean_interband_ε2_from_800_to_2500_nm": 5.6}, "structure": {"cell": {"a": 4.451, "c": 21.499}, "sites": [["Ag", "3a", 0, 0, 0], ["Ga", "3a", 0, 0, 0.4881], ["Te", "3a", 0, 0, 0.3703], ["Te", "3a", 0, 0, 0.8701]], "relaxed_in": "r²SCAN+rVV10", "starting_structure": "a calculated one from the Alexandria database"}, "ground_state": {"method": "r²SCAN+rVV10", "program": "dft", "energy_above_hull_meV_per_atom": 106, "magnetic_order": "none"}, "notes_on_the_results": {"notes": ["In this method it is a semimetal, whose few free carriers depend on how the Fermi level is smeared. Their plasma energy comes out about 1.2 eV (1.4 across c and 0.7 along c), which is too rough to count as a value, and the plasmon gets none either.", "Up to 8 eV, the mean ε₂ of the transitions between bands has local peaks of 13 at 3.9 eV and 12 at 4.8 eV. It is already over 1 at 0.3 eV, the lowest energy that is looked at, so no onset is given.", "At 633 nm, depending on the polarisation, it reflects 22% across c and 30% along c, a contrast of 8 points.", "Between 0.5 and 5 eV, a small sphere of it in water absorbs with its most prominent peak at 0.80 eV, where its cross-section for each volume is 7.3 μm² per μm³ and ε is −0.11 + 6.5i for the polarisation that absorbs most. By 5 eV that cross-section has risen further, to 38. The sphere's plasmon needs ε₁ near −3.5 and a small ε₂.", "From 0.37 eV to 0.46 eV the crystal is hyperbolic: ε₁ is negative for one polarisation and positive for another, and in both larger in size than ε₂. The loss matters least at 0.40 eV, where ε is −23 + 19i across c and 7.7 + 5.1i along c. Its lower end is set by the positive ε₁, and just beyond it ε is 6.1 + 6.3i along c. Its upper end is set by the negative ε₁, and just beyond it ε is −13 + 13i across c.", "The remaining notes are on the crystal's structure and ground state.", "The crystal lies 106 meV per atom above another structure of this formula, a measured one (COD 1509354) in space group I-42d.", "Spin–orbit coupling takes the ground state's density of states at the Fermi level from 0.18 to 0.14 per eV per atom."]}, "run_times": {"this_property": ["r²SCAN+rVV10 single point with independent-particle optics (4 atoms, 500 k-points, 67 bands, k·p interpolation between the k-points): 42 s on 4 vCPUs (AMD EPYC)."]}}